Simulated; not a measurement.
{"material": "amorphous SiO₂/largely crystalline HfO₂ with an oxide layer of Ta", "family": "dipole layers between amorphous silica and largely crystalline hafnia", "design": {"dopant": "Ta", "codopant": null, "share": 50}, "added_cations_1e14_per_cm2": {"Ta": 7.26}, "method": "Learned potentials made this structure. NEP89 quenched the two films, and PET-MAD relaxed them, and then, with every mass set to 25 u, melted the middle of the stack at 5000 K, held it at 3200 K for 4.5 ps, cooled it to 1400 K in 9 ps and then to 100 K, and relaxed it. r²SCAN at 500 eV (PAW, Γ point, dipole correction) then relaxed it for up to 12 steps, towards 0.12 eV/Å. Atoms tagged 0 stayed where the potentials put them, and those tagged 2 moved as one body. The undoped stacks' and crystalline oxides' values were calculated beforehand in the DFT code, with the same PAW files. A threshold shift is the vacuum step of a blank, which is the same stack with a layer of HfO₂, less this stack's.", "check_against_measurements": "This method missed its check: for six elements, differences between mean shifts were 0.32 V off, where 0.25 was allowed and predicting no change gives 0.44. That supports a large change's direction, and not its size. The other quantities are unchecked.", "limits": "There is no silicon channel, gate metal or fixed charge, and the layer was put at the interface by hand. The potentials have no explicit long-range electrostatics. PET-MAD's energies favour large dipoles more than r²SCAN's do, so it probably exaggerates differences between layers. The slab's free faces can set its gap. The melt's height is fixed by an assumed volume for each oxide, which the added thickness mostly repeats.", "note": "This is one small glass. Its step scatters from glass to glass by 0.6 to 1.2 V, depending on the layer, so only the mean of many is a prediction. A state's shares are as the DFT code divides it among the atoms, and another division would give other shares.", "zero_of_the_shifts": "The blank only adds HfO₂ to HfO₂, which should shift nothing, yet its vacuum step lies 0.26 ± 0.05 V from that of the stack with no layer, for an unknown cause. So the zero of these shifts is unsure by about that much, and those from the blank were mostly more negative than the measured ones. This layer's mean shift is negative from the blank and positive from the stack with no layer, so the calculation doesn't show which way it moves a threshold.", "threshold_shift_of_all_cells_V": {"mean": -0.119, "standard_error": 0.067, "cells": 127, "mean_from_the_stack_with_no_layer": 0.142}, "r2SCAN": {"vacuum_step_hafnia_less_silica_eV": -1.277, "slab_gap_eV": 3.651, "highest_filled_state_shares": {"O": 0.95, "Si": 0.0, "Hf": 0.04, "Ta": 0.0}, "lowest_empty_state_shares": {"O": 0.32, "Si": 0.0, "Hf": 0.03, "Ta": 0.65}, "threshold_shift_V": -0.383, "largest_force_left_eV_per_angstrom": 0.113, "dopants": {"Ta": {"effective_coordination_number": 4.93, "oxygen_bond_angstrom": 1.938, "share_of_its_oxygens_on_Si": 0.29, "share_of_its_oxygens_on_Hf": 0.55}}, "Si_O_Si_bridges": 41, "oxygens_on_one_Si": 14, "O_O_bonds": 0}, "structure_from_the_learned_potentials": {"cell_angstrom": [10.5, 10.5, 30.0], "elements": "O O O O O O Si O O O O Si O Si O O O O O O Si Si O O O Si O O Si Si O O Si O O O Si Si O O O Si O Si O Si O O O O O Si Si Si O O Si Si O Si O Si O Si O O O Si O O O Si O Hf Hf O O Hf O Hf Hf O O Hf O O Hf O O O O O Hf Hf Hf O O O O O O Hf O Hf O O O Hf O Hf O Hf Hf Hf O O Hf O O O O O O Hf O O O O O O O O Hf O O O Hf Hf O O Hf Hf O O Ta O O O O O O Ta Ta Ta Ta O O O O O O O Ta O Ta O O O O O O Ta", "tags": "0111001010010010101010111001010000101100101101000110011100100100110111011222112211222222211111112221222212221112211111212111122211211221212221111111111111111111111111111111", "positions_angstrom": [[5.513, 0.102, 5.67], [9.77, 0.675, 10.056], [0.926, 9.389, 14.669], [6.562, 6.648, 10.005], [1.048, 9.253, 6.434], [4.401, 6.578, 8.559], [4.297, 3.512, 9.801], [0.268, 1.223, 5.629], [6.229, 3.858, 16.913], [9.171, 1.807, 7.615], [7.974, 6.078, 5.501], [3.155, 1.1, 11.322], [6.774, 4.021, 6.48], [9.333, 6.546, 8.243], [8.058, 0.498, 12.092], [2.059, 8.61, 8.748], [10.448, 10.439, 12.706], [5.366, 3.629, 8.561], [9.211, 6.761, 9.848], [2.837, 3.448, 9.121], [5.365, 7.525, 9.413], [8.251, 4.642, 6.28], [4.89, 6.081, 15.212], [9.715, 6.065, 15.75], [4.349, 2.099, 10.724], [6.03, 10.327, 8.684], [4.247, 4.987, 6.516], [6.394, 0.169, 10.18], [10.263, 1.562, 8.768], [2.834, 8.545, 10.198], [8.074, 7.434, 7.688], [4.642, 2.486, 6.262], [9.298, 1.867, 5.995], [9.106, 3.44, 5.558], [8.989, 3.126, 17.109], [2.879, 0.58, 6.169], [6.944, 10.0, 11.54], [2.854, 5.686, 11.357], [4.71, 0.629, 8.144], [7.489, 8.835, 5.574], [7.544, 4.572, 14.864], [4.408, 0.924, 6.554], [2.262, 7.138, 10.825], [9.96, 3.042, 13.493], [7.22, 0.104, 7.631], [3.949, 6.841, 17.864], [5.75, 8.758, 8.447], [9.016, 5.047, 7.669], [2.831, 7.26, 6.613], [1.814, 1.979, 11.076], [9.749, 2.449, 11.983], [1.318, 0.357, 6.55], [1.547, 7.996, 7.34], [1.568, 3.317, 10.157], [3.326, 6.017, 12.867], [1.608, 4.649, 11.093], [7.268, 7.373, 6.255], [4.265, 6.544, 6.937], [8.073, 6.07, 12.103], [5.257, 3.793, 6.948], [1.049, 0.831, 8.087], [7.915, 7.008, 10.828], [5.643, 7.14, 6.294], [7.098, 10.354, 6.019], [2.788, 10.094, 10.767], [4.428, 8.258, 10.496], [0.276, 7.023, 7.623], [9.546, 0.896, 11.653], [4.175, 4.868, 10.737], [0.227, 3.034, 9.318], [8.124, 0.929, 5.357], [10.027, 9.225, 13.887], [3.248, 0.401, 15.594], [0.42, 1.961, 24.212], [0.421, 7.216, 24.21], [5.673, 3.114, 24.634], [7.422, 8.202, 19.525], [1.622, 0.709, 14.297], [9.174, 8.366, 24.635], [9.171, 9.801, 23.106], [0.614, 0.608, 20.445], [0.696, 1.085, 16.206], [2.166, 8.364, 24.636], [7.42, 7.217, 24.215], [7.42, 0.712, 22.626], [3.92, 0.712, 22.624], [2.171, 4.55, 23.114], [5.671, 8.365, 24.643], [9.171, 5.923, 24.584], [5.728, 4.909, 20.835], [3.886, 0.165, 18.669], [9.3, 7.113, 20.626], [3.682, 6.501, 20.674], [9.335, 8.49, 19.111], [5.554, 9.016, 19.369], [9.071, 4.64, 21.025], [7.424, 3.438, 22.819], [3.921, 5.963, 22.628], [0.424, 5.954, 22.631], [9.609, 9.791, 20.619], [0.422, 3.429, 22.821], [3.92, 7.214, 24.215], [5.668, 0.674, 24.58], [2.17, 9.799, 23.105], [0.9, 2.47, 13.952], [0.42, 8.678, 22.812], [2.173, 5.921, 24.585], [5.672, 4.554, 23.109], [2.588, 2.371, 17.596], [3.8, 1.073, 20.561], [7.356, 7.062, 14.581], [5.67, 9.802, 23.111], [9.174, 4.552, 23.112], [7.298, 6.399, 20.591], [3.789, 7.972, 19.02], [1.589, 4.756, 17.142], [0.458, 6.021, 20.553], [3.804, 8.748, 14.109], [2.169, 3.111, 24.642], [7.232, 2.674, 19.476], [3.921, 3.437, 22.824], [7.568, 5.271, 18.867], [2.329, 4.802, 20.942], [2.301, 3.793, 19.042], [1.586, 6.588, 14.802], [9.17, 0.671, 24.579], [3.922, 8.685, 22.826], [0.42, 0.705, 22.627], [6.346, 9.83, 17.758], [2.296, 10.182, 21.002], [7.42, 5.964, 22.631], [1.945, 2.15, 20.274], [6.698, 6.018, 16.147], [9.171, 3.113, 24.639], [5.669, 5.923, 24.583], [7.918, 7.682, 16.976], [7.421, 1.968, 24.208], [8.915, 3.716, 19.22], [7.42, 8.686, 22.824], [2.169, 0.669, 24.577], [3.92, 1.964, 24.21], [5.858, 3.9, 19.025], [9.154, 9.938, 17.637], [1.92, 7.325, 20.731], [2.534, 0.595, 17.441], [8.781, 2.392, 14.411], [5.843, 1.714, 14.741], [5.726, 10.089, 12.597], [5.52, 6.79, 17.634], [9.89, 1.8, 19.11], [4.265, 2.841, 19.614], [7.588, 9.401, 16.394], [8.849, 6.157, 13.877], [3.412, 6.966, 14.504], [7.263, 2.774, 15.575], [7.847, 1.082, 16.465], [6.018, 9.513, 15.25], [9.823, 7.732, 13.323], [5.514, 7.444, 20.821], [8.791, 9.655, 14.81], [0.386, 4.432, 19.266], [1.123, 10.437, 18.504], [4.895, 0.009, 14.234], [3.294, 0.874, 12.971], [9.645, 1.311, 17.272], [0.255, 7.173, 18.275], [5.402, 10.29, 20.859], [3.67, 5.449, 18.767], [9.939, 4.628, 13.452], [2.918, 7.176, 16.682], [7.656, 8.573, 11.266], [0.869, 6.308, 16.59]]}, "structure_after_r2SCAN": {"cell_angstrom": [10.5, 10.5, 30.0], "elements": "O O O O O O Si O O O O Si O Si O O O O O O Si Si O O O Si O O Si Si O O Si O O O Si Si O O O Si O Si O Si O O O O O Si Si Si O O Si Si O Si O Si O Si O O O Si O O O Si O Hf Hf O O Hf O Hf Hf O O Hf O O Hf O O O O O Hf Hf Hf O O O O O O Hf O Hf O O O Hf O Hf O Hf Hf Hf O O Hf O O O O O O Hf O O O O O O O O Hf O O O Hf Hf O O Hf Hf O O Ta O O O O O O Ta Ta Ta Ta O O O O O O O Ta O Ta O O O O O O Ta", "tags": "0111001010010010101010111001010000101100101101000110011100100100110111011222112211222222211111112221222212221112211111212111122211211221212221111111111111111111111111111111", "positions_angstrom": [[5.513, 0.102, 5.67], [9.771, 0.684, 10.048], [0.997, 9.524, 14.648], [6.565, 6.67, 10.023], [1.048, 9.253, 6.434], [4.401, 6.578, 8.559], [4.301, 3.511, 9.792], [0.268, 1.223, 5.629], [6.298, 3.95, 16.871], [9.171, 1.807, 7.615], [7.974, 6.078, 5.501], [3.179, 1.098, 11.278], [6.774, 4.021, 6.48], [9.333, 6.546, 8.243], [8.097, 0.569, 12.08], [2.059, 8.61, 8.748], [10.513, 10.56, 12.677], [5.366, 3.629, 8.561], [9.202, 6.752, 9.853], [2.837, 3.448, 9.121], [5.364, 7.528, 9.416], [8.251, 4.642, 6.28], [5.018, 6.159, 15.298], [9.849, 6.191, 15.721], [4.368, 2.093, 10.688], [6.03, 10.327, 8.684], [4.247, 4.987, 6.516], [6.406, 0.209, 10.168], [10.263, 1.562, 8.768], [2.836, 8.538, 10.198], [8.074, 7.434, 7.688], [4.642, 2.486, 6.262], [9.298, 1.867, 5.995], [9.106, 3.44, 5.558], [9.044, 3.262, 17.002], [2.879, 0.58, 6.169], [6.994, 10.063, 11.521], [2.896, 5.684, 11.373], [4.71, 0.629, 8.144], [7.489, 8.835, 5.574], [7.649, 4.761, 14.891], [4.408, 0.924, 6.554], [2.277, 7.124, 10.827], [10.013, 3.19, 13.383], [7.22, 0.104, 7.631], [4.068, 7.055, 17.785], [5.75, 8.758, 8.447], [9.016, 5.047, 7.669], [2.831, 7.26, 6.613], [1.824, 1.959, 11.051], [9.754, 2.556, 11.897], [1.318, 0.357, 6.55], [1.547, 7.996, 7.34], [1.578, 3.317, 10.161], [3.444, 6.044, 12.853], [1.65, 4.631, 11.127], [7.268, 7.373, 6.255], [4.265, 6.544, 6.937], [8.02, 6.22, 12.182], [5.257, 3.793, 6.948], [1.049, 0.831, 8.087], [7.917, 7.063, 10.832], [5.643, 7.14, 6.294], [7.098, 10.354, 6.019], [2.794, 10.09, 10.754], [4.43, 8.261, 10.497], [0.276, 7.023, 7.623], [9.574, 0.984, 11.632], [4.2, 4.864, 10.727], [0.24, 3.036, 9.31], [8.124, 0.929, 5.357], [10.107, 9.342, 13.853], [3.337, 0.548, 15.484], [0.484, 2.132, 24.107], [0.485, 7.387, 24.105], [5.737, 3.286, 24.529], [7.486, 8.367, 19.538], [1.669, 0.85, 14.205], [9.238, 8.537, 24.53], [9.235, 9.972, 23.001], [0.656, 0.788, 20.354], [0.832, 1.31, 16.092], [2.229, 8.535, 24.531], [7.484, 7.389, 24.11], [7.484, 0.883, 22.521], [3.984, 0.883, 22.519], [2.235, 4.722, 23.008], [5.735, 8.537, 24.538], [9.235, 6.095, 24.479], [5.818, 5.058, 20.744], [3.98, 0.295, 18.553], [9.39, 7.271, 20.492], [3.779, 6.657, 20.573], [9.365, 8.602, 18.94], [5.644, 9.153, 19.265], [9.087, 4.831, 20.893], [7.488, 3.609, 22.714], [3.984, 6.134, 22.523], [0.488, 6.126, 22.526], [9.689, 9.958, 20.434], [0.486, 3.6, 22.716], [3.984, 7.385, 24.11], [5.732, 0.845, 24.475], [2.233, 9.97, 23.0], [0.955, 2.613, 13.815], [0.484, 8.85, 22.707], [2.237, 6.093, 24.48], [5.736, 4.726, 23.004], [2.802, 2.571, 17.474], [3.853, 1.182, 20.462], [7.498, 7.272, 14.783], [5.734, 9.974, 23.006], [9.238, 4.724, 23.008], [7.384, 6.552, 20.496], [3.821, 8.134, 18.97], [1.726, 4.913, 17.092], [0.557, 6.216, 20.436], [3.922, 8.803, 14.095], [2.232, 3.282, 24.537], [7.349, 2.862, 19.445], [3.985, 3.608, 22.719], [7.59, 5.466, 18.663], [2.438, 4.966, 20.814], [2.408, 3.95, 18.959], [1.716, 6.691, 14.737], [9.233, 0.842, 24.474], [3.985, 8.857, 22.721], [0.484, 0.876, 22.522], [6.576, 10.049, 17.764], [2.333, 10.344, 20.892], [7.483, 6.136, 22.526], [2.019, 2.309, 20.143], [6.834, 6.144, 16.28], [9.235, 3.285, 24.534], [5.733, 6.095, 24.478], [8.2, 7.908, 17.115], [7.485, 2.139, 24.103], [9.001, 3.91, 19.088], [7.484, 8.857, 22.719], [2.233, 0.84, 24.472], [3.984, 2.135, 24.104], [5.923, 4.003, 18.979], [9.333, 10.108, 17.512], [2.02, 7.483, 20.706], [2.656, 0.8, 17.325], [8.815, 2.57, 14.297], [5.95, 1.795, 14.702], [5.796, 10.129, 12.596], [5.641, 7.242, 17.556], [9.941, 2.018, 19.052], [4.351, 2.967, 19.578], [7.705, 9.545, 16.337], [8.891, 6.278, 13.914], [3.566, 7.029, 14.485], [7.375, 2.903, 15.537], [8.0, 1.204, 16.385], [6.062, 9.639, 15.298], [9.874, 7.846, 13.31], [5.586, 7.587, 20.74], [8.86, 9.808, 14.735], [0.477, 4.582, 19.195], [1.171, 10.758, 18.362], [4.978, 0.121, 14.221], [3.363, 0.913, 12.919], [9.806, 1.451, 17.224], [0.406, 7.311, 18.23], [5.456, 10.415, 20.771], [3.886, 5.607, 18.625], [9.975, 4.781, 13.368], [3.021, 7.367, 16.611], [7.706, 8.648, 11.204], [1.012, 6.462, 16.534]]}, "run_times": ["melt and quench of 2 cells with the learned potential PET-MAD, 64 runs (172 atoms): 2,169 to 5,211 s each on 4 vCPUs (AMD EPYC, Intel Xeon).", "r²SCAN relaxation, 128 runs (172 atoms): 123 to 933 s each on 16 vCPUs (AMD EPYC, Intel Xeon).", "HSE06 single point, 4 runs (172 atoms): 501 to 856 s each on 16 vCPUs (AMD EPYC, Intel Xeon)."]}